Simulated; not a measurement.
{"formula": "MgS", "space_group": "Fm-3m", "property": "the elastic constants, and the bulk, shear and Young's moduli", "method": {"name": "small strains, starting from the crystal as relaxed in r²SCAN+rVV10", "program": "our DFT code", "run_in": "r²SCAN+rVV10", "as_run": ["Our DFT code strained the relaxed crystal, in r²SCAN+rVV10."], "in_general": "The cell is strained slightly along each independent direction, its atoms are relaxed, and the elastic constants are read from the stresses, in the ground state's own method and magnetic order. The moduli are Hill's means for a dense polycrystal at 0 K. They say how a perfect crystal gives at first, and nothing of when it yields or breaks. Our DFT code, VASP or ABINIT gives the forces and stresses, and our own scripts fit the constants to them. Outside our DFT code they also relax the atoms, and they correct VASP's stress for its cutoff."}, "notes": ["Our DFT code strained the relaxed crystal, in r²SCAN+rVV10."], "structure": {"cell": {"a": 5.19}, "sites": [["Mg", "4a", 0, 0, 0], ["S", "4b", 0.5, 0.5, 0.5]], "relaxed_in": "r²SCAN+rVV10", "starting_structure": "a measured one from the Crystallography Open Database"}, "values": {"bulk_modulus_in_GPa": 82, "shear_modulus_in_GPa": 59, "Young's_modulus_in_GPa": 143}, "notes_on_the_results": {"notes": ["Elastic constants in GPa (atoms relaxed under strains of about 1%): C₁₁ = 157, C₁₂ = 43.7, C₄₄ = 60.5.", "A polycrystal, by Hill's mean: bulk modulus 81.6 GPa, shear modulus 59.0 GPa, Young's modulus 143 GPa, Poisson's ratio 0.21."]}, "run_times": {"this_calculation": ["Our DFT code, r²SCAN+rVV10 relaxation in a fixed cell for the elastic constants, 2 runs (2 atoms, 8×8×8 k-mesh, 1 step): 2 to 3 s each on 4 vCPUs (AMD EPYC)."]}}